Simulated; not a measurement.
{"formula": "HgC4N2H4Cl2", "space_group": "Imma", "property": "phonon spectrum", "method": {"name": "harmonic phonons by finite displacements in r²SCAN+rVV10", "program": "The DFT code for the forces and phonopy 4.13 for the interpolation, with our own scripts for the force constants and sums", "known_error": "In our tests of r²SCAN on insulators without moments, the highest optical frequency at Γ, without any longitudinal shift, was typically 1.3% from the measured one (91 crystals) and the entropy at 298 K 1.2% (62), with nine in ten within about 6 and 4%, but one soft polar mode was 30% too low."}, "notes": ["The force constants are from frozen waves at 5 distinct wavevectors, on a superlattice that is at least 14 Å across.", "The LO–TO splitting is from Born charges and ε∞ found by perturbation theory with r²SCAN.", "The sums over the modes are given whether or not the crystal survives to each temperature, and leave out anharmonicity and thermal expansion.", "An instability between the calculated wavevectors could be missed, as could a weak one to a uniform strain.", "The Debye temperature is that of a Debye spectrum with the same mean frequency, and can lie far from the usual one, which rests on the sound waves.", "Wavevectors q are in the reciprocal axes of the conventional cell.", "The values leave out spin–orbit coupling.", "The remaining notes are on the crystal's structure and ground state.", "Another structure of this formula may hold other molecules, as an isomer does, and then isn't a form of the same compound.", "The gap in r²SCAN+rVV10 is typically 20 to 30% too narrow, by our tests."], "caution": "Some of these results are doubtful; see the notes after them.", "structure": {"cell": {"a": 7.142, "b": 7.239, "c": 12.899}, "sites": [["Hg", "4c", 0.25, 0.25, 0.25], ["C", "8i", 0.0964, 0.25, 0.5979], ["C", "8i", 0.1868, 0.25, 0.5022], ["N", "8i", 0.0923, 0.25, 0.4137], ["H", "8i", 0.1769, 0.25, 0.6688], ["H", "8i", 0.1622, 0.25, 0.0052], ["Cl", "8h", 0, 0.0044, 0.1749]], "relaxed_in": "r²SCAN+rVV10", "starting_structure": "a measured one from the Crystallography Open Database"}, "values": {"has_imaginary_modes": null, "highest_frequency_cm-1": 3232, "optical_frequencies_at_gamma_cm-1": [28, 32, 57, 65, 73, 73, 76, 83, 87, 88, 103, 104, 109, 109, 128, 131, 133, 139, 150, 161, 166, 176, 188, 189, 190, 221, 227, 387, 390, 392, 395, 660, 664, 684, 684, 754, 755, 755, 765, 924, 929, 988, 988, 1020, 1028, 1032, 1032, 1074, 1075, 1084, 1086, 1095, 1096, 1147, 1163, 1282, 1284, 1293, 1293, 1420, 1425, 1477, 1479, 1590, 1591, 1600, 1601, 3198, 3199, 3205, 3205, 3221, 3225, 3228, 3232], "frequencies_at_zone_boundary_cm-1": {"q = (0, 0, 1)": [10, 24, 30, 39, 42, 54, 55, 67, 70, 70, 84, 86, 93, 95, 109, 115, 122, 125, 130, 134, 145, 150, 159, 166, 176, 193, 194, 196, 223, 224, 388, 388, 393, 395, 661, 662, 684, 684, 753, 755, 755, 769, 926, 927, 983, 989, 1020, 1028, 1033, 1034, 1074, 1074, 1086, 1087, 1096, 1096, 1149, 1161, 1283, 1284, 1293, 1293, 1421, 1424, 1476, 1479, 1590, 1591, 1600, 1603, 3198, 3199, 3205, 3205, 3221, 3226, 3228, 3232], "q = (1/2, 0, 1/2)": [16, 26, 33, 46, 62, 62, 65, 67, 72, 78, 89, 96, 97, 100, 107, 110, 114, 115, 133, 139, 152, 169, 170, 177, 183, 184, 185, 190, 223, 224, 381, 384, 391, 391, 662, 663, 678, 679, 752, 753, 757, 758, 934, 943, 978, 980, 1026, 1027, 1029, 1031, 1080, 1080, 1082, 1082, 1096, 1097, 1149, 1150, 1282, 1283, 1304, 1307, 1424, 1426, 1471, 1473, 1592, 1593, 1598, 1600, 3199, 3200, 3203, 3204, 3223, 3223, 3230, 3230], "q = (0, 1/2, 1/2)": [19, 28, 30, 38, 44, 50, 60, 70, 72, 79, 88, 90, 92, 96, 109, 111, 116, 129, 130, 136, 143, 164, 166, 167, 187, 190, 191, 202, 212, 219, 387, 392, 393, 394, 657, 666, 683, 685, 753, 755, 756, 773, 926, 927, 985, 989, 1020, 1029, 1030, 1035, 1074, 1075, 1084, 1086, 1095, 1095, 1147, 1160, 1283, 1283, 1293, 1293, 1421, 1424, 1478, 1478, 1590, 1591, 1601, 1601, 3198, 3198, 3205, 3205, 3221, 3226, 3228, 3232], "q = (1/2, 1/2, 0)": [32, 32, 38, 38, 62, 62, 76, 76, 81, 81, 88, 88, 95, 95, 102, 102, 120, 120, 147, 147, 161, 161, 176, 176, 183, 183, 188, 188, 216, 216, 383, 383, 392, 392, 662, 662, 679, 679, 753, 753, 758, 758, 940, 940, 979, 979, 1027, 1027, 1029, 1029, 1080, 1080, 1082, 1082, 1096, 1096, 1149, 1149, 1282, 1282, 1304, 1304, 1424, 1424, 1472, 1472, 1592, 1592, 1599, 1599, 3200, 3200, 3203, 3203, 3223, 3223, 3231, 3231]}, "dispersion_cm-1": {"(ζ, 0, 0)": {"ζ = 0": [0, 0, 0, 28, 32, 57, 65, 73, 73, 76, 83, 87, 88, 104, 109, 109, 112, 128, 131, 133, 139, 161, 166, 176, 183, 188, 189, 197, 221, 227, 387, 390, 392, 395, 660, 664, 684, 684, 754, 755, 755, 765, 924, 929, 988, 988, 1020, 1028, 1031, 1032, 1074, 1075, 1084, 1086, 1095, 1096, 1147, 1163, 1282, 1284, 1293, 1293, 1420, 1428, 1477, 1479, 1591, 1591, 1600, 1601, 3198, 3199, 3205, 3205, 3221, 3225, 3228, 3232], "ζ = 1/2*": [16, 26, 36, 45, 62, 65, 65, 67, 70, 77, 89, 93, 97, 103, 103, 107, 114, 118, 136, 137, 156, 168, 171, 175, 182, 184, 187, 190, 223, 223, 381, 384, 391, 392, 662, 662, 678, 680, 752, 752, 758, 758, 934, 943, 978, 980, 1026, 1027, 1028, 1031, 1080, 1080, 1081, 1083, 1096, 1097, 1149, 1150, 1281, 1283, 1304, 1307, 1424, 1426, 1471, 1473, 1592, 1593, 1599, 1600, 3199, 3200, 3203, 3204, 3223, 3223, 3230, 3231], "ζ = 1": [10, 24, 30, 39, 42, 54, 55, 67, 70, 70, 84, 86, 93, 95, 109, 115, 122, 125, 130, 134, 145, 150, 159, 166, 176, 193, 194, 196, 223, 224, 388, 388, 393, 395, 661, 662, 684, 684, 753, 755, 755, 769, 926, 927, 983, 989, 1020, 1028, 1033, 1034, 1074, 1074, 1086, 1087, 1096, 1096, 1149, 1161, 1283, 1284, 1293, 1293, 1421, 1424, 1476, 1479, 1590, 1591, 1600, 1603, 3198, 3199, 3205, 3205, 3221, 3226, 3228, 3232]}, "(0, ζ, 0)": {"ζ = 0": [0, 0, 0, 28, 32, 57, 65, 73, 73, 76, 83, 87, 88, 103, 104, 109, 109, 128, 131, 139, 150, 151, 161, 166, 188, 189, 190, 202, 221, 227, 387, 392, 394, 395, 660, 664, 684, 684, 754, 755, 755, 775, 924, 929, 988, 988, 1020, 1028, 1031, 1032, 1074, 1075, 1084, 1086, 1095, 1096, 1147, 1163, 1282, 1284, 1293, 1293, 1420, 1425, 1477, 1479, 1590, 1591, 1600, 1601, 3198, 3199, 3205, 3205, 3221, 3225, 3228, 3232], "ζ = 1/2*": [20, 23, 26, 38, 44, 52, 66, 72, 73, 84, 85, 85, 88, 92, 107, 113, 116, 130, 132, 140, 147, 161, 161, 167, 189, 191, 192, 200, 212, 221, 388, 392, 392, 394, 660, 663, 684, 684, 753, 755, 755, 774, 925, 927, 986, 989, 1020, 1029, 1032, 1033, 1074, 1075, 1085, 1086, 1095, 1095, 1147, 1159, 1283, 1283, 1293, 1293, 1420, 1425, 1478, 1478, 1590, 1591, 1601, 1601, 3198, 3198, 3205, 3205, 3221, 3226, 3228, 3232], "ζ = 1": [10, 24, 30, 39, 42, 54, 55, 67, 70, 70, 84, 86, 93, 95, 109, 115, 122, 125, 130, 134, 145, 150, 159, 166, 176, 193, 194, 196, 223, 224, 388, 388, 393, 395, 661, 662, 684, 684, 753, 755, 755, 769, 926, 927, 983, 989, 1020, 1028, 1033, 1034, 1074, 1074, 1086, 1087, 1096, 1096, 1149, 1161, 1283, 1284, 1293, 1293, 1421, 1424, 1476, 1479, 1590, 1591, 1600, 1603, 3198, 3199, 3205, 3205, 3221, 3226, 3228, 3232]}, "(0, 0, ζ)": {"ζ = 0": [0, 0, 0, 28, 32, 57, 65, 73, 73, 76, 83, 88, 90, 103, 104, 109, 128, 129, 131, 133, 139, 150, 161, 166, 176, 188, 190, 190, 224, 227, 387, 390, 392, 395, 660, 664, 684, 685, 754, 755, 755, 765, 924, 929, 988, 988, 1020, 1028, 1032, 1034, 1074, 1075, 1084, 1087, 1095, 1096, 1147, 1164, 1283, 1284, 1293, 1293, 1420, 1425, 1477, 1481, 1590, 1591, 1600, 1601, 3198, 3199, 3205, 3205, 3221, 3226, 3228, 3232], "ζ = 1/2*": [8, 18, 24, 34, 35, 52, 65, 68, 72, 73, 84, 88, 90, 100, 111, 112, 119, 123, 130, 135, 144, 146, 162, 168, 175, 190, 192, 193, 223, 226, 387, 389, 393, 395, 657, 666, 684, 686, 752, 755, 756, 768, 925, 928, 985, 989, 1020, 1029, 1031, 1036, 1073, 1075, 1085, 1088, 1095, 1096, 1147, 1163, 1283, 1284, 1293, 1293, 1421, 1424, 1476, 1480, 1590, 1591, 1600, 1602, 3198, 3199, 3205, 3205, 3221, 3226, 3228, 3232], "ζ = 1": [10, 24, 30, 39, 42, 54, 55, 67, 70, 70, 84, 86, 93, 95, 109, 115, 122, 125, 130, 134, 145, 150, 159, 166, 176, 193, 194, 196, 223, 224, 388, 388, 393, 395, 661, 662, 684, 684, 753, 755, 755, 769, 926, 927, 983, 989, 1020, 1028, 1033, 1034, 1074, 1074, 1086, 1087, 1096, 1096, 1149, 1161, 1283, 1284, 1293, 1293, 1421, 1424, 1476, 1479, 1590, 1591, 1600, 1603, 3198, 3199, 3205, 3205, 3221, 3226, 3228, 3232]}}, "density_of_states": {"bin_width_cm-1": 200, "percent_of_modes": [36, 8, 0, 10, 5, 15, 5, 9, 1, 0, 0, 0, 0, 0, 0, 2, 8]}, "mean_frequency_cm-1": 904, "mean_frequency_by_element_cm-1": {"Hg": 67, "C": 841, "N": 711, "H": 1657, "Cl": 137}, "debye_temperature_of_the_mean_frequency_K": 1735, "widest_gap_cm-1": 1595, "branch_groups": [{"branches": 28, "range_cm-1": [0, 204], "kinetic_energy_percent": {"Cl": 37, "C": 25, "Hg": 21, "N": 13}}, {"branches": 2, "range_cm-1": [212, 227], "kinetic_energy_percent": {"Cl": 84}}, {"branches": 4, "range_cm-1": [381, 395], "kinetic_energy_percent": {"C": 46, "N": 30, "H": 24}}, {"branches": 2, "range_cm-1": [657, 666], "kinetic_energy_percent": {"C": 59, "N": 35}}, {"branches": 2, "range_cm-1": [678, 686], "kinetic_energy_percent": {"C": 70, "N": 22}}, {"branches": 4, "range_cm-1": [750, 775], "kinetic_energy_percent": {"H": 50, "C": 25, "N": 25}}, {"branches": 2, "range_cm-1": [924, 943], "kinetic_energy_percent": {"H": 76, "C": 24}}, {"branches": 2, "range_cm-1": [978, 989], "kinetic_energy_percent": {"H": 68, "C": 32}}, {"branches": 4, "range_cm-1": [1020, 1036], "kinetic_energy_percent": {"C": 39, "H": 38, "N": 23}}, {"branches": 4, "range_cm-1": [1073, 1088], "kinetic_energy_percent": {"C": 44, "H": 39, "N": 17}}, {"branches": 2, "range_cm-1": [1095, 1098], "kinetic_energy_percent": {"N": 39, "H": 36, "C": 25}}, {"branches": 2, "range_cm-1": [1146, 1164], "kinetic_energy_percent": {"H": 89}}, {"branches": 2, "range_cm-1": [1281, 1284], "kinetic_energy_percent": {"N": 54, "C": 37}}, {"branches": 2, "range_cm-1": [1293, 1307], "kinetic_energy_percent": {"H": 71, "N": 19}}, {"branches": 2, "range_cm-1": [1420, 1428], "kinetic_energy_percent": {"C": 45, "H": 43, "N": 12}}, {"branches": 2, "range_cm-1": [1471, 1481], "kinetic_energy_percent": {"C": 46, "H": 40, "N": 14}}, {"branches": 4, "range_cm-1": [1590, 1603], "kinetic_energy_percent": {"C": 78, "N": 12, "H": 11}}, {"branches": 4, "range_cm-1": [3198, 3205], "kinetic_energy_percent": {"H": 92}}, {"branches": 4, "range_cm-1": [3221, 3232], "kinetic_energy_percent": {"H": 91}}], "zero_point_energy_meV_per_atom": 168.2, "vibrational_free_energy_meV_per_atom": {"50 K": 168, "100 K": 165, "200 K": 153, "298 K": 137, "600 K": 63, "1000 K": -77}, "vibrational_entropy_J_per_K_mol_atoms": {"50 K": 3.3, "100 K": 7.6, "200 K": 13.8, "298 K": 18.2, "600 K": 28.6, "1000 K": 38.4}, "isochoric_heat_capacity_J_per_K_mol_atoms": {"50 K": 4.6, "100 K": 7.6, "200 K": 10.2, "298 K": 12.3, "600 K": 17.4, "1000 K": 20.7}, "isochoric_specific_heat_at_298_K_J_per_g_K": 0.456, "mean_on_site_force_constant_N_per_m": {"Hg": 86, "C": 820, "N": 614, "H": 232, "Cl": 46}, "rms_displacement_along_one_axis_at_298_K_Å": null, "rms_displacement_along_one_axis_at_0_K_Å": null, "rms_displacement_by_axis_at_298_K_Å": null}, "ground_state": {"method": "r²SCAN+rVV10", "program": "dft", "energy_above_hull_meV_per_atom": 312, "magnetic_order": "none"}, "notes_on_the_results": {"notes": ["No mode is imaginary at the wavevectors that were calculated. Between them the interpolation dips to 3i cm⁻¹ in a few modes, which is probably its own error.", "The mode of 10 cm⁻¹ at the zone-boundary point q = (0, 0, 1) is within the calculation's noise of zero, and so might be imaginary.", "The optical frequencies at Γ are without the shift of the longitudinal modes, which takes none above the highest.", "The zone's boundary is listed only where a wave doubles the cell. The softest mode there has 72% of its kinetic energy on Hg and 19% on Cl, and moves the atoms mostly along b. H moves furthest.", "The displacements are unsettled and may be far off, and the sums at 50 to 200 K are less sure than the rest, since they rest on the longest waves, which the interpolation makes too soft.", "The dispersion's lines are in the reciprocal axes of the conventional cell, and run from Γ up to the wave that doubles the primitive cell. A point with * is interpolated, which is least sure for the lowest branches, and can make a real mode imaginary. At ζ = 0 the longitudinal modes have their shift for that direction. Here the interpolation may well make the lowest modes too soft.", "The remaining notes are on the crystal's structure and ground state.", "Its volume ends 5% smaller than in the measured structure from which it began. The calculation leaves out thermal and zero-point expansion.", "Another structure of this formula, a measured one (COD 2203719) in space group C2/m, lies 53 meV per atom below the crystal."]}, "run_times": {"this_property": ["r²SCAN+rVV10 single point, 110 runs: from 9 s (26 atoms, 128 k-points) to 83 s (52 atoms, 64 k-points) on 16 vCPUs, summing to 62 min.", "r²SCAN DFPT permittivity and Born charges with their ground state (26 atoms, 72 k-points, further k-points of its own for the field's response): 9 s on 16 vCPUs (AMD EPYC).", "phonopy, phonon spectrum and thermal properties from given force constants (26 atoms): 14 s on 4 vCPUs (AMD EPYC).", "phonopy, phonon density of states from given force constants (26 atoms): 7 s on 4 vCPUs (AMD EPYC).", "phonopy, phonon dispersion from given force constants (26 atoms): 2 s on 4 vCPUs (AMD EPYC).", "Together these used 17 vCPU-hours."]}}